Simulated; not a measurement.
{"formula": "SrCaAuSb", "space_group": "F-43m", "property": "Mössbauer parameters", "of": {"nucleus": "197Au"}, "method": {"name": "r²SCAN+rVV10", "program": "dft", "known_error": "In our tests on ten salts, and no alloy, its splittings missed the measured ones by 0.4 mm/s on average, and by as much where they were small."}, "notes": ["The parameters are for atoms at rest. They are calculated with harder PAW data than usual. Velocities are for the γ ray of 77.3 keV.", "The line was fitted to shifts from −1.47 to +2.45 mm/s, so one outside that range may be further off.", "The values leave out spin–orbit coupling.", "The remaining notes are on the crystal's structure and ground state.", "Without spin–orbit coupling, a narrow gap in r²SCAN+rVV10 of a compound of Sb, Te, Hg or Tl can be too wide as well as too narrow.", "With spin–orbit coupling a gap in r²SCAN+rVV10 is usually too narrow, so it needn't be nearer the real one than the gap without."], "structure": {"cell": {"a": 7.646}, "sites": [["Sr", "4a", 0, 0, 0], ["Ca", "4b", 0.5, 0.5, 0.5], ["Au", "4c", 0.25, 0.25, 0.25], ["Sb", "4d", 0.75, 0.75, 0.75]], "relaxed_in": "r²SCAN+rVV10", "starting_structure": "a calculated one from the Alexandria database"}, "values": {"sites": {"Au": {"isomer_shift_mm_per_s": null, "quadrupole_splitting_mm_per_s": 0}}}, "ground_state": {"method": "r²SCAN+rVV10", "program": "dft", "energy_above_hull_meV_per_atom": 47, "magnetic_order": "none"}, "notes_on_the_results": {"notes": ["At Au the isomer shift comes out as +7.71 mm/s.", "By Löwdin's projections, Au's d orbitals hold 9.76 electrons. These counts move charge from anions to cations, so they compare only between sites with like neighbours, and to about 0.03 electron.", "The isomer shift is against a source in Pt, from the density at the nucleus by a straight line that is fitted to the measured shifts of 12 sites. It misses those by nearly a fifth of their range, so the shift isn't given as a value."]}, "run_times": {"this_property": ["r²SCAN+rVV10 single point with electric field gradients (4 atoms, 7×7×7 k-mesh, 800 eV cutoff): 21 s on 4 vCPUs (AMD EPYC).", "r²SCAN+rVV10 single point (4 atoms, 7×7×7 k-mesh): 10 s on 4 vCPUs (AMD EPYC).", "Together these used 2.1 vCPU-minutes."]}}